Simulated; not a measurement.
{"series": "A free film of a compound in the phase rutile (P4₂/mnm) with (101) faces, 6 layers of cations thick, in a 2×1 cell, at its crystal's own lattice, with 2 × (NH3 taken up) on each face of the cell", "what_changes": "the compound", "about": "These values are gathered from the members' own records, and the series may have further members that aren't given here. A pair of members is compared in the methods that have both. The methods disagree on it if two put it in opposite orders, each by more than any stated margin, and it's otherwise too close to tell if one is within that margin. Signs are counted likewise. A percentage is null where the mean size is within the margin. Agreement between methods doesn't show that they're right.", "quantities": [{"quantity": "the mean surface energy of its two faces, against free NH3 at 0 K, in J/m²", "methods_and_checks": ["Single points, in VASP unless another code is named, on r²SCAN+rVV10 structures that the learned potential PET-MAD searched, at 0 K with static nuclei. One-shot HSE06 is HSE06's energy and levels on r²SCAN+rVV10's orbitals, without self-consistency. r²SCAN+rVV10's adsorption energies of water, with no vibrations, against 10 heats measured on oxides' powders: 39% off on average (our mark is 25%), and 10 are too large in size; the changes between them are 59% off (mark 50%), and 26 of 33 go the right way. This missed our marks. r²SCAN+rVV10's adsorption energies of water and ammonia, with no vibrations, against 6 from thermal desorption off single faces of TiO2 and MgO: 24% off on average (our mark is 25%), and 5 are too large in size; the changes between them are 40% off (mark 50%), and 6 of 6 go the right way. This met our marks. r²SCAN+rVV10's surface energies with water, against 7 measured on powders: 62% off on average (our mark is 25%), and 0 are too large in size; the changes between them are 92% off (mark 50%), and 13 of 17 go the right way. This missed our marks. A search with twice the effort, from another seed, found a lower form, by over 0.02 J/m², in 3 of 34 films with an ending or moved ions that keep their phase. The largest gain was 0.09 J/m², or 8% of their mean surface energy. The records give the forms so found, but a film with no such start may have missed as much."], "members": [{"member": "TiO2", "r²SCAN+rVV10": 0.535, "r²SCAN": 0.418, "PBEsol": 0.307, "LDA": 0.302, "one-shot HSE06": 0.377}, {"member": "GeO2", "r²SCAN+rVV10": 0.785, "r²SCAN": 0.659, "PBEsol": 0.47, "LDA": 0.434, "one-shot HSE06": 0.653}], "agreement": {"margin": 0.02, "all methods": {"on_each_member's_sign": {"agree": 2, "disagree": 0}, "on_each_pair's_order": {"agree": 1, "disagree": 0}}, "r²SCAN against r²SCAN+rVV10": {"on_each_member's_sign": {"agree": 2, "disagree": 0}, "on_each_pair's_order": {"agree": 1, "disagree": 0}, "mean_difference": -0.122, "mean_absolute_difference_as_percent_of_the_mean_size": 18.4, "mean_absolute_difference_in_changes_between_members_as_percent_of_their_mean_size": 3.6}, "PBEsol against r²SCAN+rVV10": {"on_each_member's_sign": {"agree": 2, "disagree": 0}, "on_each_pair's_order": {"agree": 1, "disagree": 0}, "mean_difference": -0.272, "mean_absolute_difference_as_percent_of_the_mean_size": 41.1, "mean_absolute_difference_in_changes_between_members_as_percent_of_their_mean_size": 34.8}, "LDA against r²SCAN+rVV10": {"on_each_member's_sign": {"agree": 2, "disagree": 0}, "on_each_pair's_order": {"agree": 1, "disagree": 0}, "mean_difference": -0.292, "mean_absolute_difference_as_percent_of_the_mean_size": 44.2, "mean_absolute_difference_in_changes_between_members_as_percent_of_their_mean_size": 47.2}, "one-shot HSE06 against r²SCAN+rVV10": {"on_each_member's_sign": {"agree": 2, "disagree": 0}, "on_each_pair's_order": {"agree": 1, "disagree": 0}, "mean_difference": -0.145, "mean_absolute_difference_as_percent_of_the_mean_size": 22.0, "mean_absolute_difference_in_changes_between_members_as_percent_of_their_mean_size": 10.4}}}, {"quantity": "the film's energy over the compound's usual crystal, against free NH3 at 0 K, in meV per cation", "methods_and_checks": ["Single points, in VASP unless another code is named, on r²SCAN+rVV10 structures that the learned potential PET-MAD searched, at 0 K with static nuclei. One-shot HSE06 is HSE06's energy and levels on r²SCAN+rVV10's orbitals, without self-consistency. r²SCAN+rVV10's adsorption energies of water, with no vibrations, against 10 heats measured on oxides' powders: 39% off on average (our mark is 25%), and 10 are too large in size; the changes between them are 59% off (mark 50%), and 26 of 33 go the right way. This missed our marks. r²SCAN+rVV10's adsorption energies of water and ammonia, with no vibrations, against 6 from thermal desorption off single faces of TiO2 and MgO: 24% off on average (our mark is 25%), and 5 are too large in size; the changes between them are 40% off (mark 50%), and 6 of 6 go the right way. This met our marks. r²SCAN+rVV10's surface energies with water, against 7 measured on powders: 62% off on average (our mark is 25%), and 0 are too large in size; the changes between them are 92% off (mark 50%), and 13 of 17 go the right way. This missed our marks. A search with twice the effort, from another seed, found a lower form, by over 0.02 J/m², in 3 of 34 films with an ending or moved ions that keep their phase. The largest gain was 0.09 J/m², or 8% of their mean surface energy. The records give the forms so found, but a film with no such start may have missed as much."], "members": [{"member": "TiO2", "r²SCAN+rVV10": 139.0, "r²SCAN": 108.6, "PBEsol": 79.7, "LDA": 78.5, "one-shot HSE06": 98.0}, {"member": "GeO2", "r²SCAN+rVV10": 189.0, "r²SCAN": 158.7, "PBEsol": 113.3, "LDA": 104.7, "one-shot HSE06": 157.3}], "agreement": {"margin": 3.0, "all methods": {"on_each_member's_sign": {"agree": 2, "disagree": 0}, "on_each_pair's_order": {"agree": 1, "disagree": 0}}, "r²SCAN against r²SCAN+rVV10": {"on_each_member's_sign": {"agree": 2, "disagree": 0}, "on_each_pair's_order": {"agree": 1, "disagree": 0}, "mean_difference": -30.4, "mean_absolute_difference_as_percent_of_the_mean_size": 18.5, "mean_absolute_difference_in_changes_between_members_as_percent_of_their_mean_size": 0.2}, "PBEsol against r²SCAN+rVV10": {"on_each_member's_sign": {"agree": 2, "disagree": 0}, "on_each_pair's_order": {"agree": 1, "disagree": 0}, "mean_difference": -67.5, "mean_absolute_difference_as_percent_of_the_mean_size": 41.2, "mean_absolute_difference_in_changes_between_members_as_percent_of_their_mean_size": 32.8}, "LDA against r²SCAN+rVV10": {"on_each_member's_sign": {"agree": 2, "disagree": 0}, "on_each_pair's_order": {"agree": 1, "disagree": 0}, "mean_difference": -72.4, "mean_absolute_difference_as_percent_of_the_mean_size": 44.1, "mean_absolute_difference_in_changes_between_members_as_percent_of_their_mean_size": 47.6}, "one-shot HSE06 against r²SCAN+rVV10": {"on_each_member's_sign": {"agree": 2, "disagree": 0}, "on_each_pair's_order": {"agree": 1, "disagree": 0}, "mean_difference": -36.3, "mean_absolute_difference_as_percent_of_the_mean_size": 22.2, "mean_absolute_difference_in_changes_between_members_as_percent_of_their_mean_size": 18.6}}}, {"quantity": "the film's gap, in eV", "methods_and_checks": ["Single points, in VASP unless another code is named, on r²SCAN+rVV10 structures that the learned potential PET-MAD searched, at 0 K with static nuclei. One-shot HSE06 is HSE06's energy and levels on r²SCAN+rVV10's orbitals, without self-consistency. The crystals' ionisation energies in HSE06, one-shot or self-consistent, against 9 from photoemission on oxides and GaN: 7% off on average (our mark is 10%), and 3 are too large in size; the changes between them are 71% off (mark 50%), and 24 of 27 go the right way. This missed our marks. A search with twice the effort, from another seed, found a lower form, by over 0.02 J/m², in 3 of 34 films with an ending or moved ions that keep their phase. The largest gain was 0.09 J/m², or 8% of their mean surface energy. The records give the forms so found, but a film with no such start may have missed as much. With hydrogen on the faces, the levels depend on which of several nearly tied arrangements is lowest. In 33 of our first 94 watered films with several forms, those within 0.1 eV of each other differed by over 0.5 eV in the vacuum's step, and by up to 1.9 eV, or 30% of an ionisation energy. One-shot gaps are wider than self-consistent ones by 10% in TiO2, 32% in CeO2, and within 5% of them in our other compounds that had both."], "members": [{"member": "TiO2", "r²SCAN+rVV10": 2.44, "one-shot HSE06": 4.04}, {"member": "GeO2", "r²SCAN+rVV10": 2.5, "one-shot HSE06": 3.69}], "agreement": {"margin": 0.05, "one-shot HSE06 against r²SCAN+rVV10": {"on_each_member's_sign": {"agree": 2, "disagree": 0}, "on_each_pair's_order": {"agree": 0, "disagree": 1}, "mean_difference": 1.4, "mean_absolute_difference_as_percent_of_the_mean_size": 56.5, "mean_absolute_difference_in_changes_between_members_as_percent_of_their_mean_size": 683.3}}}, {"quantity": "the crystal's ionisation energy through the film's faces, as their mean, in eV", "methods_and_checks": ["Single points, in VASP unless another code is named, on r²SCAN+rVV10 structures that the learned potential PET-MAD searched, at 0 K with static nuclei. One-shot HSE06 is HSE06's energy and levels on r²SCAN+rVV10's orbitals, without self-consistency. The crystals' ionisation energies in HSE06, one-shot or self-consistent, against 9 from photoemission on oxides and GaN: 7% off on average (our mark is 10%), and 3 are too large in size; the changes between them are 71% off (mark 50%), and 24 of 27 go the right way. This missed our marks. A search with twice the effort, from another seed, found a lower form, by over 0.02 J/m², in 3 of 34 films with an ending or moved ions that keep their phase. The largest gain was 0.09 J/m², or 8% of their mean surface energy. The records give the forms so found, but a film with no such start may have missed as much. With hydrogen on the faces, the levels depend on which of several nearly tied arrangements is lowest. In 33 of our first 94 watered films with several forms, those within 0.1 eV of each other differed by over 0.5 eV in the vacuum's step, and by up to 1.9 eV, or 30% of an ionisation energy. One-shot gaps are wider than self-consistent ones by 10% in TiO2, 32% in CeO2, and within 5% of them in our other compounds that had both."], "members": [{"member": "TiO2", "r²SCAN+rVV10": 4.63, "one-shot HSE06": 5.31}, {"member": "GeO2", "r²SCAN+rVV10": 5.82, "one-shot HSE06": 6.71}], "agreement": {"margin": 0.05, "one-shot HSE06 against r²SCAN+rVV10": {"on_each_member's_sign": {"agree": 2, "disagree": 0}, "on_each_pair's_order": {"agree": 1, "disagree": 0}, "mean_difference": 0.785, "mean_absolute_difference_as_percent_of_the_mean_size": 15.0, "mean_absolute_difference_in_changes_between_members_as_percent_of_their_mean_size": 17.6}}}, {"quantity": "the energy of the change from the bare film, against free NH3 at 0 K, in eV for each (NH3 taken up)", "methods_and_checks": ["Single points, in VASP unless another code is named, on r²SCAN+rVV10 structures that the learned potential PET-MAD searched, at 0 K with static nuclei. One-shot HSE06 is HSE06's energy and levels on r²SCAN+rVV10's orbitals, without self-consistency. r²SCAN+rVV10's adsorption energies of water, with no vibrations, against 10 heats measured on oxides' powders: 39% off on average (our mark is 25%), and 10 are too large in size; the changes between them are 59% off (mark 50%), and 26 of 33 go the right way. This missed our marks. r²SCAN+rVV10's adsorption energies of water and ammonia, with no vibrations, against 6 from thermal desorption off single faces of TiO2 and MgO: 24% off on average (our mark is 25%), and 5 are too large in size; the changes between them are 40% off (mark 50%), and 6 of 6 go the right way. This met our marks. r²SCAN+rVV10's surface energies with water, against 7 measured on powders: 62% off on average (our mark is 25%), and 0 are too large in size; the changes between them are 92% off (mark 50%), and 13 of 17 go the right way. This missed our marks. A search with twice the effort, from another seed, found a lower form, by over 0.02 J/m², in 3 of 34 films with an ending or moved ions that keep their phase. The largest gain was 0.09 J/m², or 8% of their mean surface energy. The records give the forms so found, but a film with no such start may have missed as much."], "members": [{"member": "TiO2", "r²SCAN+rVV10": -1.447, "r²SCAN": -1.281, "PBEsol": -1.282, "LDA": -1.656, "one-shot HSE06": -1.134}, {"member": "GeO2", "r²SCAN+rVV10": -1.85, "r²SCAN": -1.637, "PBEsol": -1.644, "LDA": -2.182, "one-shot HSE06": -1.372}], "agreement": {"margin": 0.03, "all methods": {"on_each_member's_sign": {"agree": 2, "disagree": 0}, "on_each_pair's_order": {"agree": 1, "disagree": 0}}, "r²SCAN against r²SCAN+rVV10": {"on_each_member's_sign": {"agree": 2, "disagree": 0}, "on_each_pair's_order": {"agree": 1, "disagree": 0}, "mean_difference": 0.19, "mean_absolute_difference_as_percent_of_the_mean_size": 11.5, "mean_absolute_difference_in_changes_between_members_as_percent_of_their_mean_size": 11.7}, "PBEsol against r²SCAN+rVV10": {"on_each_member's_sign": {"agree": 2, "disagree": 0}, "on_each_pair's_order": {"agree": 1, "disagree": 0}, "mean_difference": 0.186, "mean_absolute_difference_as_percent_of_the_mean_size": 11.3, "mean_absolute_difference_in_changes_between_members_as_percent_of_their_mean_size": 10.2}, "LDA against r²SCAN+rVV10": {"on_each_member's_sign": {"agree": 2, "disagree": 0}, "on_each_pair's_order": {"agree": 1, "disagree": 0}, "mean_difference": -0.27, "mean_absolute_difference_as_percent_of_the_mean_size": 16.4, "mean_absolute_difference_in_changes_between_members_as_percent_of_their_mean_size": 30.5}, "one-shot HSE06 against r²SCAN+rVV10": {"on_each_member's_sign": {"agree": 2, "disagree": 0}, "on_each_pair's_order": {"agree": 1, "disagree": 0}, "mean_difference": 0.396, "mean_absolute_difference_as_percent_of_the_mean_size": 24.0, "mean_absolute_difference_in_changes_between_members_as_percent_of_their_mean_size": 40.9}}}, {"quantity": "the mean surface stress, in N/m", "methods_and_checks": ["Single points, in VASP unless another code is named, on r²SCAN+rVV10 structures that the learned potential PET-MAD searched, at 0 K with static nuclei. One-shot HSE06 is HSE06's energy and levels on r²SCAN+rVV10's orbitals, without self-consistency. It hasn't been checked against measurements. A search with twice the effort, from another seed, found a lower form, by over 0.02 J/m², in 3 of 34 films with an ending or moved ions that keep their phase. The largest gain was 0.09 J/m², or 8% of their mean surface energy. The records give the forms so found, but a film with no such start may have missed as much."], "members": [{"member": "TiO2", "r²SCAN+rVV10": -0.21}, {"member": "GeO2", "r²SCAN+rVV10": 1.02}]}]}